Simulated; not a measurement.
{"formula": "C16H22Fe3N2O20P4", "space_group": "P-1", "property": "magnetic ground state among collinear orders", "method": {"name": "r²SCAN+rVV10", "program": "dft", "known_error": "On metals of V to Ni other than oxides and halides in our tests, it told rightly whether a magnet has a net moment or is an antiferromagnet in 82 of 96, made strong magnets' net moments 14% too large on average, and gave moments to 13 of 22 that have no magnetic order. Its competing phases and elements may have used any of our builds. Put on one zero, their energies agreed within 0.13 meV per atom in nine of ten, but about one magnetic run in fifty ended in another state."}, "notes": ["The moments are spins alone, and a site's is that within a sphere whose radius is about 0.4 of its atom's shortest bond.", "A label such as Fe1 counts that element's sites, in the structure's order.", "The polarisation is averaged over about 0.1 eV.", "Moments that are too large can reverse the polarisation's sign, as they do in iron.", "In our tests, without rVV10, r²SCAN made most magnetic metals' net moments too large, a few by over half. A weak moment can be several times too large, and even a large one may not be real.", "Without a U, r²SCAN+rVV10 can turn an insulating salt or complex with moments into a metal."], "caution": "Some of these results are doubtful; see the notes after them.", "values": {"magnetic_order": "ferrimagnetic", "kind_of_order_is_decided_in_this_method": false, "net_moment_μB_per_formula_unit": 3.7, "magnetisation_T": 0.066, "site_moments_μB": {"Fe1": -3.52, "Fe2": 3.31, "O1": 0.03, "O4": -0.04, "O6": 0.05, "O8": 0.04, "O10": 0.03}, "spin_polarisation_at_fermi_level_percent": 2, "list_of_orders": [{"order": "the ground state's order (spins opposed in all of the Fe1–Fe2 pairs at 4.74 Å, none of the Fe2–Fe2 pairs at 5.00 Å, none at 5.40 Å and none at 7.11 Å)", "energy_meV_per_magnetic_atom": -3.5}, {"order": "spins opposed in all of the Fe1–Fe2 pairs at 4.74 Å, none of the Fe2–Fe2 pairs at 5.00 Å, none at 5.40 Å and all at 7.11 Å", "energy_meV_per_magnetic_atom": -3.4}, {"order": "spins opposed in none of the Fe1–Fe2 pairs at 4.74 Å, all of the Fe2–Fe2 pairs at 5.00 Å, all at 5.40 Å and none at 7.11 Å", "energy_meV_per_magnetic_atom": -3.3}, {"order": "parallel spins", "energy_meV_per_magnetic_atom": 0}]}, "structure": {"cell": {"a": 8.831, "b": 8.831, "c": 9.977, "alpha": 102.29, "beta": 109.21, "gamma": 108.56}, "sites": [["N", "2i", 0.4518, 0.6782, 0.9998], ["H", "2i", 0.0101, 0.6579, 0.0719], ["H", "2i", 0.0444, 0.5265, 0.6305], ["H", "2i", 0.1006, 0.8555, 0.5138], ["H", "2i", 0.0878, 0.7879, 0.8632], ["H", "2i", 0.1161, 0.3011, 0.2271], ["H", "2i", 0.1257, 0.5942, 0.2148], ["H", "2i", 0.3035, 0.5114, 0.0728], ["H", "2i", 0.3332, 0.7496, 0.6743], ["H", "2i", 0.4031, 0.1574, 0.0775], ["H", "2i", 0.439, 0.2787, 0.8981], ["H", "2i", 0.485, 0.8762, 0.3905], ["Fe", "1a", 0, 0, 0], ["Fe", "2i", 0.2616, 0.2513, 0.5362], ["C", "2i", 0.0212, 0.6381, 0.1784], ["C", "2i", 0.0845, 0.8111, 0.3029], ["C", "2i", 0.1493, 0.4962, 0.8449], ["C", "2i", 0.162, 0.5681, 0.7343], ["C", "2i", 0.2994, 0.556, 0.979], ["C", "2i", 0.3217, 0.6934, 0.7592], ["C", "2i", 0.4272, 0.4874, 0.4253], ["C", "2i", 0.4676, 0.7475, 0.8948], ["P", "2i", 0.0834, 0.101, 0.7349], ["P", "2i", 0.2833, 0.9654, 0.3014], ["O", "2i", 0.0036, 0.0809, 0.3802], ["O", "2i", 0.0197, 0.2406, 0.1231], ["O", "2i", 0.1319, 0.7869, 0.4451], ["O", "2i", 0.1451, 0.112, 0.8989], ["O", "2i", 0.2298, 0.0152, 0.1645], ["O", "2i", 0.2421, 0.216, 0.716], ["O", "2i", 0.2699, 0.3974, 0.4029], ["O", "2i", 0.3795, 0.1131, 0.4541], ["O", "2i", 0.4047, 0.8713, 0.2896], ["O", "2i", 0.4711, 0.5547, 0.3385]], "relaxed_in": "r²SCAN+rVV10", "starting_structure": "a measured one from the Crystallography Open Database"}, "ground_state": {"method": "r²SCAN+rVV10", "program": "dft", "energy_above_hull_meV_per_atom": 190}, "notes_on_the_results": {"notes": ["By their coarse meshes of k-points, the list's energies can be several meV off.", "The magnetic order is undecided, since the lowest states are too close to rank with confidence. One of them has opposed spins and no net moment, and the values are for another. Spins are opposed in all of the Fe1–Fe2 pairs at 4.74 Å and in none of the Fe2–Fe2 pairs at 5.00 Å.", "This is the lowest state found from 18 collinear starts. The list's distances and energies, per Fe, are from rougher runs with fewer k-points, on the structure relaxed from parallel spins. With the two compared states relaxed and with the full k-points, this state lies 3.6 meV per Fe below parallel spins. The list leaves out further states, from −3.0 up.", "The ground state's Fermi level lies less than 0.1 eV above a gap of about 0.4 eV, with 1 electron between them for every 67 atoms. It isn't a half-metal: the majority spin has a gap of 0.16 eV, but the bands that touch have opposite spins."]}}